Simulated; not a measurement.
{"molecule": "InCl(OH)", "what": "The cross section and rate for the ionisation of chloro(hydroxo)indium by electrons, with its polarisability, in the gas", "formula": "HClInO", "ligands": {"OH": "hydroxo"}, "about": "Each species is calculated as one molecule in vacuum, in its lowest form found. Molecules are chosen to fill series, and some have never been made.", "series": ["The ions of MCl(OH), in the gas", "The ions of In(OH)X, in the gas", "The ions of InClX, in the gas", "The ions of InClₙ(OH), in the gas", "The ions of InCl₂₋ₙ(OH)ₙ, in the gas", "The ions of InCl(OH)ₙ, in the gas"], "method": {"structure": "The lowest form found of the neutral, a doublet, from starts that the learned potential OrbMol-v2 proposed. It was relaxed in ωB97X-D3(BJ), in PySCF.", "cross_section": "The binary-encounter-Bethe (BEB) model of Kim and Rudd (Phys. Rev. A 50, 3954), a formula with no fitted constant, on the binding and kinetic energies of Hartree–Fock orbitals from PySCF 2.15.1. Those are in def2-TZVP. The level with the largest share (98%) of the orbital that ωB97X-D3(BJ)'s ion lacks is moved to ωB97M-V's vertical ionisation energy, as is any that lies above that, and the others keep Hartree–Fock's energies, which are often too deep. The rates depend strongly on those levels, so they're rougher than the peak. It's the total over all the ions that a collision gives, but leaves out excitation followed by autoionisation. Orbitals of like energies are listed together. Atoms beyond Ne have that basis uncontracted, and SBKJC core potentials, after Huo and Kim (Chem. Phys. Lett. 319, 576). Ionisation from those cores is left out.", "on_G₀W₀'s_levels": "The same sum, on ωB97X-D3(BJ)'s orbitals in that basis, with their binding energies from PySCF's G₀W₀ (density-fitted, by analytic continuation), and with no level moved. Each estimates a band of the photoelectron spectrum, without spin–orbit coupling, though beyond about 20 eV a real band often breaks up into satellites. Levels that DFT puts deeper than 40 eV only keep DFT's energies, and are marked so. A level's make-up is Löwdin's, in the free atoms' orbitals. Each spin has levels of its own, which only roughly stand for the ion's multiplets.", "dipole_and_polarisability": "ωB97M-V without its VV10 term, in PySCF, with all electrons in x2c-TZVPPall and diffuse functions. The polarisability is the electronic part alone, from the dipole in small static fields."}, "checks_against_measurements": ["On 13 measured peak cross sections of main-group molecules (etchants, CO2 and halides of Si, Ga, Ge and Sn), BEB on Hartree–Fock's levels is off by a mean of 1.54 Å² (20.6%), and it misses the limits that were set beforehand (20% in values, 50% in their differences, and 85% of those with the right sign). Its mean signed error is -9.8%, and its largest is 3.71 Å². Its differences between related molecules are 38% off, and 10 of the 11 that are clearly not zero have the right sign. On those 13, BEB on G₀W₀'s levels is off by 22.7%, and misses the limits too. On 7 more (alcohols, oxides of nitrogen and C2H2), which are too few to judge, the two are off by 12.5% and 20.6%, or 16.1% and 19.5% with a rough value for SiMe4.", "The rates, and the cross sections away from the peak, aren't checked.", "On 240 measured photoelectron bands up to 20 eV, of 50 small closed-shell molecules with no metal (matched in order), G₀W₀ is off by a mean of 0.24 eV (1.6%) and at most 1.0 eV, which passes the limit of 3% that was set beforehand. On 58 measured first bands of closed shells, many with heavy atoms, G₀W₀ is off by a mean of 0.15 eV (1.3%) and at most 0.5 eV, which passes the limit of 3% that was set beforehand. Radicals' aren't checked.", "On 16 measured polarisabilities (of hydrides, halides, three metallocenes and OsO4), ωB97M-V is off by a mean of 0.31 Å³ (3.6%), which passes the limit of 6% that was set beforehand, as do its trends. It had no case like this one, so this counts as unchecked."], "vertical_ionisation_energy_eV": {"ωB97M-V": 8.9, "PBE0-D3(BJ)": 8.9, "r²SCAN-D4": 8.92, "B2GP-PLYP-D3(BJ)": 8.87, "CCSD(T)": 8.82}, "Hartree–Fock_orbitals_[binding_eV,kinetic_eV,electrons]": [[9.3, 25.7, 1, "moved to the ionisation energy"], [12.1, 24.3, 4], [12.4, 40.9, 1], [13.2, 56.6, 2], [13.8, 37.0, 2], [15.0, 44.7, 1], [17.4, 50.4, 2], [27.6, 57.5, 1], [27.9, 64.4, 1], [28.9, 122.1, 8], [29.8, 76.3, 2], [35.2, 73.2, 2], [98.4, 89.6, 6], [145.7, 59.7, 2], [558.9, 794.5, 2]], "BEB_cross_section_Å²": {"10 eV": 0.11, "12 eV": 0.311, "15 eV": 1.36, "20 eV": 3.31, "30 eV": 5.79, "50 eV": 8.09, "70 eV": 8.69, "100 eV": 8.6, "200 eV": 7.12, "500 eV": 4.38, "1000 eV": 2.72}, "its_peak": {"eV": 80, "Å²": 8.74}, "BEB_rate_coefficient_for_Maxwellian_electrons_m³_per_s": {"kT = 2 eV": {"value": 2.3e-16, "with_the_methods'_highest_and_lowest_ionisation_energies": [2.3e-16, 2.4e-16]}, "kT = 3 eV": {"value": 1.8e-15, "with_the_methods'_highest_and_lowest_ionisation_energies": [1.8e-15, 1.9e-15]}, "kT = 5 eV": {"value": 1.2e-14, "with_the_methods'_highest_and_lowest_ionisation_energies": [1.2e-14, 1.2e-14]}, "kT = 10 eV": {"value": 6e-14, "with_the_methods'_highest_and_lowest_ionisation_energies": [6e-14, 6e-14]}}, "on_G₀W₀'s_levels": {"G₀W₀_levels_[binding_eV,kinetic_eV,electrons,make-up]": [[9.0, 31.2, 1, "43% In 5s"], [11.3, 37.7, 2, "63% Cl 3p, 36% O 2p"], [11.5, 24.4, 2, "93% Cl 3p"], [11.7, 44.4, 3, "57% O 2p, 33% Cl 3p"], [12.5, 46.6, 1, "55% O 2p, 37% Cl 3p"], [13.1, 36.2, 1, "43% Cl 3p, 25% O 2p"], [13.8, 38.7, 1, "32% O 2p, 31% Cl 3p"], [16.1, 49.6, 2, "62% O 2p"], [24.0, 78.8, 2, "56% In 4d, 38% Cl 3s"], [25.4, 120.4, 7, "98% In 4d"], [25.5, 56.3, 2, "50% Cl 3s, 43% In 4d"], [25.6, 121.3, 1, "100% In 4d"], [30.1, 73.8, 2, "72% O 2s"], [85.9, 89.8, 6, "100% In 4p", "DFT's"], [129.1, 60.5, 2, "100% In 4s", "DFT's"], [522.7, 793.9, 2, "100% O 1s", "DFT's"]], "BEB_cross_section_Å²": {"10 eV": 0.0893, "12 eV": 0.421, "15 eV": 1.77, "20 eV": 3.9, "30 eV": 6.67, "50 eV": 9.2, "70 eV": 9.82, "100 eV": 9.69, "200 eV": 7.99, "500 eV": 4.9, "1000 eV": 3.04}, "its_peak": {"eV": 78, "Å²": 9.86}, "BEB_rate_coefficient_for_Maxwellian_electrons_m³_per_s": {"kT = 2 eV": 2.8e-16, "kT = 3 eV": 2.2e-15, "kT = 5 eV": 1.4e-14, "kT = 10 eV": 7e-14}, "agreement": "Its first level, at 8.98 eV, is 1% above ωB97M-V's vertical ionisation energy. Its peak is 13% above that on Hartree–Fock's levels, and its rate at kT = 3 eV is 21% above theirs."}, "in_ωB97M-V": {"dipole_moment_D": 3.66, "mean_polarisability_Å³": 9.15}, "atoms_in_ωB97X-D3(BJ)_Å": "In 0.000 0.000 0.000; Cl -1.363 -1.300 -1.385; O -0.306 -0.238 1.959; H 0.266 0.304 2.511", "run_times": ["ωB97X-D3(BJ) relaxations of a neutral species, with its vibrations, and its single points in four functionals and with spin–orbit coupling, and its ions at that structure, its Hartree–Fock orbitals and its dipole in small fields, in PySCF (4 atoms): 174 s on 4 vCPUs (AMD EPYC).", "ωB97X-D3(BJ) single points of a neutral and its cation, with the neutral's Hartree–Fock orbitals and G0W0 levels, in PySCF (4 atoms): 42 s on 4 vCPUs (AMD EPYC)."]}